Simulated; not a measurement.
{"formula": "TaPt2", "space_group": "Cmcm", "property": "surface energy and work function", "of": {"face": "(1 0 0)", "termination": "Pt, with Ta at 1.37 Å beneath it as cut"}, "method": {"name": "r²SCAN on a slab", "program": "dft", "known_error": "In our r²SCAN tests, work functions were 0.2 eV too low on average and up to 0.7 (37 faces of 16 crystals), and five elements' mean surface energies within 21% of measurement; compounds' are untested."}, "notes": ["The surface stress is rough: in our test on one face of a metal, it went from 0.8 to 1.9 N/m with the mesh and the thickness.", "The cut breaks 34.9 Pt–Pt (2.82 to 2.83 Å) and 17.4 Ta–Pt (2.85 Å) bonds per nm², for the two new faces together.", "The slab is bare and stoichiometric. A learned potential (PET-OMat) chose its cut and starting positions, from which r²SCAN relaxed it. A reconstruction may have been missed, and no other thickness was tried.", "The values leave out spin–orbit coupling."], "values": {"surface_energy_J_per_m2": 2.44, "work_function_eV": 5.4, "tensile_surface_stress_averaged_over_directions_N_per_m": 3.8, "outer_atoms_move_out_from_slab_middle_A": {"Pt": -0.05}}, "structure": {"cell": {"a": 8.436, "b": 4.808, "c": 4.768}, "sites": [["Ta", "4c", 0, 0.2324, 0.25], ["Pt", "8g", 0.162, 0.7212, 0.25]], "relaxed_in": "r²SCAN", "starting_structure": "a measured one from the Crystallography Open Database", "slab": {"atoms": 24, "thickness_A": 16.9, "surface_cell": {"a": 4.77, "b": 4.81, "gamma": 90.0}}}, "ground_state": {"method": "r²SCAN", "program": "dft", "energy_above_hull_meV_per_atom": 0, "magnetic_order": "none"}, "run_times": {"this_property": ["The learned potential PET-OMat, first guess at the structure, which DFT may not use (6 atoms): 13 s on 4 vCPUs (Intel Xeon).", "The learned potential PET-OMat, screening and relaxations of candidate slabs, 3 runs (at most 112 atoms): from 16 s (1 face) to 90 s (13 faces) on 16 vCPUs, summing to 2.4 min.", "r²SCAN relaxation in a fixed cell, 4 runs (64 k-points, cell with vacuum): from 85 s (24 atoms, 4 steps) to 6.9 min (24 atoms, 9 steps) on 16 vCPUs (AMD EPYC), summing to 15 min.", "r²SCAN single point, 6 runs: from 16 s (6 atoms, 2,304 k-points) to 2.0 min (24 atoms, 144 k-points, cell with vacuum) on 16 vCPUs, summing to 5.2 min.", "r²SCAN single point (6 atoms, 2,016 k-points): 15 s on 4 vCPUs (AMD EPYC).", "Together these used 6.2 vCPU-hours.", "These runs were for 4 cuts of its faces together."]}}